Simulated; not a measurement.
{"formula": "Ti2Mn", "space_group": "I4/mmm", "property": "magnetic ground state among collinear orders", "method": {"name": "r²SCAN", "program": "dft", "known_error": "On metals of V to Ni other than oxides and halides in our tests, it told rightly whether a magnet has a net moment or is an antiferromagnet in 82 of 96, made strong magnets' net moments 14% too large on average, and gave moments to 13 of 22 that have no magnetic order. Its competing phases and elements may have used one too. Put on one zero, their energies agreed within 0.13 meV per atom in nine of ten, but about one magnetic run in fifty ended in another state."}, "notes": ["The moments are spins alone, and a site's is that within a sphere whose radius is about 0.4 of its atom's shortest bond.", "The polarisation is averaged over about 0.1 eV.", "Moments that are too large can reverse the polarisation's sign, as they do in iron.", "In our tests r²SCAN made most magnetic metals' net moments too large, a few by over half. A weak moment can be several times too large, and even a large one may not be real."], "caution": "Some of these results are doubtful; see the notes after them.", "structure": {"cell": {"a": 3.016, "c": 9.712}, "sites": [["Ti", "4e", 0, 0, 0.3549], ["Mn", "2a", 0, 0, 0]], "relaxed_in": "r²SCAN", "starting_structure": "a calculated one, made by putting other elements into a structure from the Materials Project or the Crystallography Open Database and relaxing it with the learned potential PET-OMat"}, "values": {"magnetic_order": "ferrimagnetic", "kind_of_order_is_decided_in_this_method": true, "net_moment_μB_per_formula_unit": 1.15, "magnetisation_T": 0.3, "site_moments_μB": {"Ti": 0.59, "Mn": -0.62}, "spin_polarisation_at_fermi_level_percent": 57, "list_of_orders": [{"order": "spins opposed in 3/4 of the Mn–Ti pairs at 2.55 Å (0.2 μB on Ti and 0.2 μB on Mn)", "energy_meV_per_magnetic_atom": -3.7}, {"order": "no moments", "energy_meV_per_magnetic_atom": 0}]}, "ground_state": {"method": "r²SCAN", "program": "dft", "energy_above_hull_meV_per_atom": 25}, "notes_on_the_results": {"notes": ["By their coarse meshes of k-points, the list's energies can be several meV off.", "Another structure of this formula, one from OQMD in space group Cmcm, lies 5 meV per atom below the crystal.", "Spins are opposed in all of the Mn–Ti pairs at 2.56 Å and in none of the Ti–Ti pairs at 2.82 Å. DFT often gives a metal weak moments that the real one lacks, so this one's may not be real.", "This is the lowest state found from 12 collinear starts. The list's distances and energies, per Ti or Mn atom, are from rougher runs with fewer k-points, on the structure relaxed from parallel spins. The order that ends lowest has all at 2.55 Å opposed. With the two compared states relaxed and with the full k-points, this state lies 27 meV per Ti or Mn atom below the state without moments. The order that is lowest in the list ends 24 meV per Ti or Mn atom above this one.", "This order ends lower than any in the list, after a relaxation that strains the crystal by up to 1.5%."]}}